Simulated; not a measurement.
{"material": "amorphous SiO₂/largely crystalline HfO₂ with an oxide layer of Hg, at 3.6×10¹⁴ cations/cm²", "family": "thinner and thicker dipole layers between amorphous silica and largely crystalline hafnia", "design": {"dopant": "Hg", "codopant": null, "share": 50, "cations": 4}, "added_cations_1e14_per_cm2": {"Hg": 3.63}, "method": "Learned potentials made this structure. NEP89 quenched the two films, and PET-MAD relaxed them, and then, with every mass set to 25 u, melted the middle of the stack at 5000 K, held it at 3200 K for 4.5 ps, cooled it to 1400 K in 9 ps and then to 100 K, and relaxed it. r²SCAN at 500 eV (PAW, Γ point, dipole correction) then relaxed it for up to 12 steps, towards 0.12 eV/Å. Atoms tagged 0 stayed where the potentials put them, and those tagged 2 moved as one body. The undoped stacks' and crystalline oxides' values were calculated beforehand in the DFT code, with the same PAW files. A threshold shift is the vacuum step of a blank, which is the same stack with a layer of HfO₂, less this stack's. The blank's layer has as many cations as this one. What HSE06 adds to the blank is taken from a blank with eight. No cell was tested for whether bonds still join the silica to the hafnia.", "check_against_measurements": "At this dose the method failed its check. With La, Al and Y, mean shifts from the blank were 0.165 V off, where predicting no shift gives 0.166, though the three came out in the measured order. From the stack with no layer, which wasn't the check's zero, they were 0.05 V off. The measured values were interpolated or scaled from other doses, and the other elements and quantities are unchecked at this one. No measured shift was compared for Hg.", "limits": "There is no silicon channel, gate metal or fixed charge, and the layer was put at the interface by hand. The potentials have no explicit long-range electrostatics. PET-MAD's energies favour large dipoles more than r²SCAN's do, so it probably exaggerates differences between layers. The slab's free faces can set its gap. The melt's height is fixed by an assumed volume for each oxide, which the added thickness mostly repeats.", "note": "This is one small glass. Its step scatters from glass to glass by 0.6 to 1.2 V, depending on the layer, so only the mean of many is a prediction. A state's shares are as the DFT code divides it among the atoms, and another division would give other shares.", "zero_of_the_shifts": "The blank only adds HfO₂ to HfO₂, which should shift nothing, yet its vacuum step lies 0.21 ± 0.05 V from that of the stack with no layer, for an unknown cause. So the zero of these shifts is unsure by about that much, and those from the blank were mostly more negative than the measured ones.", "threshold_shift_of_all_cells_V": {"mean": -0.625, "standard_error": 0.087, "cells": 96, "mean_from_the_stack_with_no_layer": -0.365}, "r2SCAN": {"vacuum_step_hafnia_less_silica_eV": -0.212, "slab_gap_eV": 1.194, "highest_filled_state_shares": {"Si": 0.0, "O": 0.95, "Hf": 0.05, "Hg": 0.0}, "lowest_empty_state_shares": {"Si": 0.02, "O": 0.46, "Hf": 0.02, "Hg": 0.5}, "threshold_shift_V": -1.332, "largest_force_left_eV_per_angstrom": 0.654, "dopants": {"Hg": {"effective_coordination_number": 2.6, "oxygen_bond_angstrom": 2.092, "share_of_its_oxygens_on_Si": 0.7, "share_of_its_oxygens_on_Hf": 0.7}}, "Si_O_Si_bridges": 39, "oxygens_on_one_Si": 18, "O_O_bonds": 0}, "structure_from_the_learned_potentials": {"cell_angstrom": [10.5, 10.5, 28.0], "elements": "Si O Si Si Si O O O O Si O O Si O O O O O Si O O Si O O Si Si O Si O Si O O O O Si O O Si O Si O O O Si Si O Si Si Si O Si O O O Si O O O O O O O O Si O O O O O Si O O O Hf Hf Hf Hf Hf Hf O Hf O Hf O O O O O Hf Hf O O O O Hf O O O Hf O O O O O Hf O O O O Hf Hf Hf Hf O O O O O O O O Hf O Hf O O O Hf O O O O Hf O O O O Hf O Hf O O Hf O O O O Hg Hg Hg Hg O", "tags": "11110110001110111110001100100110001001000111100100111100011001000011011112122121111121212221122221111212121121221211221111211221112211222222122211111111", "positions_angstrom": [[4.955, 7.282, 17.773], [0.367, 7.871, 12.552], [5.913, 8.057, 14.519], [2.69, 7.897, 9.458], [8.864, 7.868, 6.457], [0.315, 3.023, 12.453], [5.107, 4.846, 10.251], [5.533, 2.681, 6.795], [7.373, 4.471, 6.155], [2.384, 2.802, 9.01], [8.601, 5.658, 16.023], [6.728, 0.662, 12.941], [5.212, 4.44, 11.804], [10.433, 10.126, 8.686], [3.383, 9.385, 9.503], [9.033, 1.309, 9.89], [9.642, 7.574, 10.188], [3.102, 1.567, 9.763], [8.186, 7.33, 9.495], [9.747, 3.645, 5.506], [7.304, 3.575, 8.599], [9.928, 2.061, 5.886], [3.858, 4.637, 12.636], [0.206, 6.932, 17.086], [4.35, 5.27, 8.915], [6.373, 3.944, 7.305], [2.278, 7.453, 10.944], [0.784, 9.171, 7.673], [3.167, 4.187, 8.795], [2.013, 7.765, 12.528], [2.444, 6.655, 13.597], [6.188, 0.344, 5.776], [8.029, 0.079, 7.621], [1.421, 7.861, 8.359], [0.187, 3.873, 11.104], [2.064, 2.247, 7.547], [4.922, 0.519, 8.129], [5.343, 1.318, 12.405], [10.311, 8.581, 6.536], [8.949, 4.845, 6.287], [3.718, 6.763, 8.994], [9.25, 3.281, 15.031], [7.481, 8.187, 15.196], [8.543, 4.421, 9.137], [4.143, 0.328, 9.592], [1.906, 10.106, 6.99], [2.13, 1.106, 6.414], [9.994, 6.867, 11.634], [5.07, 1.144, 6.628], [5.334, 5.141, 7.646], [7.014, 6.996, 11.984], [6.298, 8.076, 12.925], [4.958, 0.472, 11.008], [7.845, 5.775, 9.61], [7.746, 10.481, 6.016], [3.649, 1.097, 5.83], [9.071, 6.394, 5.782], [2.661, 9.211, 12.813], [4.401, 1.273, 13.74], [9.815, 1.931, 7.515], [0.899, 1.515, 5.415], [8.571, 6.715, 12.393], [9.45, 4.824, 7.844], [9.256, 0.728, 8.454], [8.181, 7.773, 7.942], [7.981, 8.925, 5.576], [5.64, 2.869, 11.922], [6.361, 5.521, 12.262], [8.751, 1.072, 5.298], [9.069, 4.081, 16.391], [7.03, 7.833, 10.538], [1.164, 3.254, 9.969], [6.476, 7.455, 17.324], [7.051, 9.209, 22.272], [2.012, 7.834, 17.327], [8.801, 6.625, 21.174], [5.299, 1.374, 21.171], [0.268, 5.538, 18.618], [5.299, 6.623, 21.175], [1.929, 4.147, 18.646], [3.44, 5.191, 14.48], [10.499, 4.122, 17.172], [6.886, 2.237, 18.42], [5.604, 3.676, 18.909], [1.798, 0.004, 22.642], [2.074, 3.788, 15.228], [0.054, 5.217, 20.694], [3.794, 6.252, 17.046], [0.05, 9.212, 22.273], [1.799, 6.624, 21.178], [0.047, 10.466, 20.689], [1.57, 9.474, 18.306], [1.851, 6.649, 19.086], [3.548, 10.461, 20.687], [0.05, 3.96, 22.275], [7.051, 2.486, 20.883], [1.798, 2.81, 22.699], [5.153, 6.63, 14.762], [8.527, 7.488, 17.219], [5.197, 1.024, 19.011], [8.937, 6.505, 18.937], [8.801, 8.061, 22.7], [0.314, 1.424, 16.667], [5.299, 0.002, 22.644], [3.09, 10.039, 14.617], [0.051, 7.742, 20.883], [5.059, 6.406, 19.12], [6.361, 1.627, 16.58], [8.798, 0.003, 22.648], [3.486, 0.089, 18.496], [8.801, 1.374, 21.173], [3.55, 9.21, 22.272], [10.372, 0.266, 18.269], [1.8, 8.063, 22.702], [9.24, 9.312, 17.499], [5.073, 3.927, 14.916], [7.052, 10.46, 20.688], [3.549, 7.736, 20.886], [9.59, 0.663, 13.566], [3.428, 0.69, 16.506], [4.056, 8.64, 17.937], [4.745, 2.097, 15.708], [0.05, 2.494, 20.88], [0.226, 2.142, 14.235], [1.799, 1.012, 14.276], [7.051, 7.736, 20.884], [8.797, 5.252, 22.645], [1.755, 2.838, 17.131], [8.771, 1.353, 19.003], [0.311, 5.474, 11.425], [5.3, 2.81, 22.697], [3.546, 5.209, 20.692], [3.962, 4.666, 18.668], [2.111, 8.669, 15.585], [7.048, 5.21, 20.689], [3.549, 2.487, 20.884], [5.298, 5.251, 22.647], [3.549, 3.958, 22.275], [8.802, 2.811, 22.701], [1.797, 1.376, 21.169], [7.972, 3.603, 17.441], [5.3, 8.061, 22.698], [7.05, 3.958, 22.273], [1.8, 5.253, 22.654], [1.877, 1.391, 18.878], [3.768, 3.174, 17.169], [4.985, 9.29, 14.895], [7.981, 0.89, 11.451], [6.752, 5.047, 15.292], [0.897, 0.215, 11.621], [8.547, 9.721, 14.429], [9.216, 3.777, 10.421]]}, "structure_after_r2SCAN": {"cell_angstrom": [10.5, 10.5, 28.0], "elements": "Si O Si Si Si O O O O Si O O Si O O O O O Si O O Si O O Si Si O Si O Si O O O O Si O O Si O Si O O O Si Si O Si Si Si O Si O O O Si O O O O O O O O Si O O O O O Si O O O Hf Hf Hf Hf Hf Hf O Hf O Hf O O O O O Hf Hf O O O O Hf O O O Hf O O O O O Hf O O O O Hf Hf Hf Hf O O O O O O O O Hf O Hf O O O Hf O O O O Hf O O O O Hf O Hf O O Hf O O O O Hg Hg Hg Hg O", "tags": "11110110001110111110001100100110001001000111100100111100011001000011011112122121111121212221122221111212121121221211221111211221112211222222122211111111", "positions_angstrom": [[4.8, 7.553, 17.568], [0.33, 8.006, 12.474], [5.856, 8.246, 14.416], [2.704, 7.912, 9.426], [8.864, 7.868, 6.457], [0.354, 3.187, 12.436], [5.132, 4.916, 10.244], [5.533, 2.681, 6.795], [7.373, 4.471, 6.155], [2.384, 2.802, 9.01], [8.516, 5.933, 15.896], [6.656, 0.869, 12.94], [5.145, 4.585, 11.812], [10.433, 10.126, 8.686], [3.397, 9.396, 9.497], [9.07, 1.268, 9.917], [9.594, 7.674, 10.168], [3.069, 1.559, 9.764], [8.153, 7.352, 9.48], [9.747, 3.645, 5.506], [7.304, 3.575, 8.599], [9.928, 2.061, 5.886], [3.769, 4.871, 12.59], [0.05, 7.229, 16.935], [4.35, 5.27, 8.915], [6.373, 3.944, 7.305], [2.293, 7.507, 10.929], [0.784, 9.171, 7.673], [3.167, 4.187, 8.795], [1.978, 7.913, 12.461], [2.427, 6.895, 13.593], [6.188, 0.344, 5.776], [8.029, 0.079, 7.621], [1.421, 7.861, 8.359], [0.194, 3.964, 11.062], [2.064, 2.247, 7.547], [4.922, 0.519, 8.129], [5.255, 1.466, 12.385], [10.311, 8.581, 6.536], [8.949, 4.845, 6.287], [3.718, 6.763, 8.994], [9.123, 3.555, 14.903], [7.412, 8.474, 15.08], [8.539, 4.432, 9.13], [4.134, 0.348, 9.584], [1.906, 10.106, 6.99], [2.13, 1.106, 6.414], [9.937, 6.961, 11.6], [5.07, 1.144, 6.628], [5.334, 5.141, 7.646], [6.964, 7.108, 11.951], [6.247, 8.241, 12.825], [4.939, 0.557, 11.007], [7.874, 5.788, 9.638], [7.746, 10.481, 6.016], [3.649, 1.097, 5.83], [9.071, 6.394, 5.782], [2.509, 9.442, 12.666], [4.297, 1.457, 13.702], [9.815, 1.931, 7.515], [0.899, 1.515, 5.415], [8.523, 6.842, 12.382], [9.45, 4.824, 7.844], [9.256, 0.728, 8.454], [8.181, 7.773, 7.942], [7.981, 8.925, 5.576], [5.531, 3.01, 11.922], [6.311, 5.644, 12.278], [8.751, 1.072, 5.298], [8.948, 4.354, 16.273], [6.966, 7.864, 10.472], [1.173, 3.31, 9.957], [6.318, 7.709, 17.114], [6.9, 9.545, 22.121], [1.841, 8.127, 17.2], [8.65, 6.961, 21.022], [5.148, 1.709, 21.02], [0.103, 5.853, 18.496], [5.148, 6.959, 21.024], [1.779, 4.467, 18.604], [3.377, 5.408, 14.455], [10.372, 4.402, 17.07], [6.764, 2.537, 18.324], [5.439, 3.978, 18.73], [1.647, 0.34, 22.491], [1.819, 3.925, 15.031], [-0.097, 5.552, 20.543], [3.62, 6.53, 16.844], [-0.101, 9.548, 22.122], [1.648, 6.959, 21.027], [-0.104, 10.802, 20.538], [1.434, 9.781, 18.155], [1.697, 6.965, 18.919], [3.397, 10.797, 20.536], [-0.101, 4.296, 22.124], [6.9, 2.822, 20.732], [1.646, 3.146, 22.548], [5.085, 6.829, 14.65], [8.4, 7.778, 17.063], [5.035, 1.343, 18.841], [8.782, 6.828, 18.782], [8.65, 8.397, 22.549], [0.203, 1.735, 16.528], [5.148, 0.338, 22.493], [3.023, 10.258, 14.63], [-0.1, 8.078, 20.732], [4.885, 6.728, 18.941], [6.254, 1.913, 16.474], [8.647, 0.338, 22.497], [3.373, 0.33, 18.41], [8.65, 1.71, 21.022], [3.399, 9.545, 22.12], [10.22, 0.552, 18.143], [1.649, 8.399, 22.551], [9.116, 9.622, 17.33], [4.997, 4.148, 14.771], [6.901, 10.795, 20.536], [3.398, 8.072, 20.735], [9.516, 1.021, 13.479], [3.341, 0.919, 16.378], [3.917, 8.924, 17.748], [4.637, 2.368, 15.635], [-0.102, 2.83, 20.729], [0.357, 2.643, 14.316], [1.662, 1.141, 14.141], [6.9, 8.072, 20.733], [8.646, 5.588, 22.494], [1.61, 3.11, 17.19], [8.647, 1.661, 18.844], [0.256, 5.581, 11.369], [5.149, 3.146, 22.546], [3.395, 5.545, 20.54], [3.82, 4.986, 18.56], [1.895, 8.916, 15.416], [6.896, 5.546, 20.538], [3.398, 2.823, 20.733], [5.147, 5.587, 22.496], [3.397, 4.294, 22.124], [8.65, 3.146, 22.55], [1.646, 1.711, 21.018], [7.85, 3.889, 17.324], [5.149, 8.397, 22.547], [6.899, 4.294, 22.122], [1.649, 5.589, 22.503], [1.757, 1.698, 18.736], [3.564, 3.539, 16.96], [4.87, 9.446, 14.742], [7.868, 1.092, 11.409], [6.695, 5.278, 15.14], [0.561, 0.046, 12.345], [8.449, 10.058, 14.352], [9.223, 3.777, 10.403]]}, "run_times": ["melt and quench of 2 cells with the learned potential PET-MAD, 64 runs (152 atoms): 1,968 to 5,319 s each on 4 vCPUs (AMD EPYC, Intel Xeon).", "r²SCAN relaxation, 122 runs (152 atoms): 125 to 1,780 s each on 16 vCPUs (AMD EPYC, Intel Xeon).", "HSE06 single point, 4 runs (152 atoms): 335 to 426 s each on 16 vCPUs (AMD EPYC)."]}